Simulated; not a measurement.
{"formula": "Ba3Sc2Ge4O14", "space_group": "C2", "property": "spin–orbit splittings at the band edges", "method": {"name": "r²SCAN with spin–orbit coupling", "program": "dft", "known_error": "In our tests on 11 semiconductors with no atom heavier than tellurium, r²SCAN's split-off energies were typically 5% under the measured ones (in Carrier and Wei, arXiv:cond-mat/0403409), while its gaps are usually too narrow, and its spin splittings have had only one test against measurement (Sakano et al., arXiv:1205.3005)."}, "notes": ["The bands, and so the gap, were made self-consistent with spin–orbit coupling, with no atom moved.", "Coordinates of k are in the reciprocal axes of the conventional cell.", "The remaining notes are on the crystal's structure and ground state.", "The gap in r²SCAN is typically 20 to 30% too narrow, by our tests."], "structure": {"cell": {"a": 15.1, "b": 8.331, "c": 5.438, "beta": 91.66}, "sites": [["Ba", "2a", 0, 0, 0], ["Ba", "4c", 0.209, 0.6665, 0.9862], ["Sc", "2a", 0, 0.4537, 0], ["Sc", "2b", 0, 0.6641, 0.5], ["Ge", "4c", 0.1258, 0.3338, 0.4705], ["Ge", "4c", 0.1683, 0.9588, 0.5112], ["O", "4c", 0.0612, 0.2683, 0.224], ["O", "4c", 0.0673, 0.6162, 0.199], ["O", "4c", 0.0881, 0.8417, 0.6478], ["O", "4c", 0.0917, 0.4733, 0.687], ["O", "4c", 0.1575, 0.156, 0.6421], ["O", "4c", 0.1746, 0.9543, 0.1981], ["O", "4c", 0.2288, 0.3985, 0.3406]], "relaxed_in": "r²SCAN", "starting_structure": "a guess, made by putting other elements into another crystal's structure, and relaxing or resizing it with learned potentials"}, "values": {"r²SCAN_gap_without_the_coupling_eV": 3.67, "r²SCAN_gap_with_the_coupling_eV": 3.67, "valence_top_at": "near k = (0.03, 0.42, −0.03)", "conduction_bottom_at": "Γ", "valence_spin_splitting_meV": 2, "conduction_spin_splitting_meV": 0, "conduction_spin_splitting_coefficient_α_eV_Å": "under 0.05"}, "ground_state": {"method": "r²SCAN", "program": "dft", "energy_above_hull_meV_per_atom": 1, "magnetic_order": "none"}, "notes_on_the_results": {"notes": ["Without the coupling, neither edge is a threefold level that lies clear of the other bands, so no split-off energy is given.", "Spins at the valence edge: the band's two branches lie 1.9 meV apart. The edge is a valley away from the k-points at which time reversal makes them meet, so it has no linear coefficient.", "Spins at the conduction edge: the band's two branches lie within 1 meV of each other. Near Γ they have no splitting that is linear in k, or one with a coefficient under 0.05 eV Å. The fit gives about 0.007, which is too small to be resolved here."]}, "run_times": {"this_property": ["r²SCAN+SOC single point with band energies (23 atoms, 30 k-points, with a search for the band edges over many further k-points): 95 s on 16 vCPUs (AMD EPYC)."]}}